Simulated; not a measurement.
{"formula": "YHIBr", "space_group": "R3m", "property": "Bader charges", "method": {"name": "r²SCAN+rVV10, with Bader's analysis of the density", "program": "our DFT code", "known_error": "In our tests on over 100 crystals, our DFT code's and VASP's mean charges of an element differed by 0.01 e in the median, and by about 0.3 e at most, in perchlorates, where our DFT code's match a calculation with all the electrons."}, "notes": ["A Bader charge is not an oxidation state: in a salt it's usually smaller, and in an alloy it also counts how the atoms share the space.", "Our own script averages the atoms' charges, and gives any maximum of the density on a bond between two like atoms of a non-metal or metalloid to those atoms.", "The values leave out spin–orbit coupling.", "The remaining notes are on the crystal's structure and ground state.", "The gap of a halide in r²SCAN+rVV10 is typically 25 to 35% too narrow, by our tests.", "With spin–orbit coupling a gap in r²SCAN+rVV10 is usually too narrow, so it needn't be nearer the real one than the gap without."], "values": {"mean_charges_e": {"Y": 1.97, "H": -0.65, "I": -0.61, "Br": -0.7}, "mean_basin_volumes_Å3": {"Y": 14.3, "H": 8.1, "I": 40.3, "Br": 34.5}}, "structure": {"cell": {"a": 3.905, "c": 22.11}, "sites": [["Y", "3a", 0, 0, 0], ["H", "3a", 0, 0, 0.3347], ["I", "3a", 0, 0, 0.7635], ["Br", "3a", 0, 0, 0.5818]], "relaxed_in": "r²SCAN+rVV10", "starting_structure": "a calculated one from the Alexandria database"}, "ground_state": {"method": "r²SCAN+rVV10", "program": "our DFT code", "energy_above_hull_meV_per_atom": 7, "magnetic_order": "none"}, "run_times": {"this_property": ["Our DFT code, r²SCAN+rVV10 single point with Bader charges (4 atoms, 400 k-points): 5 s on 4 vCPUs (AMD EPYC)."]}}